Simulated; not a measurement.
{"formula": "KBrO4", "space_group": "Pnma", "property": "surface energy and band edges", "of": {"face": "(1 0 0)", "termination": "O (out of 3 O), with Br at 1.40 Å, 2 O (out of 3 O) at 1.49 Å, K at 2.35 Å, O at 2.66 Å, O at 3.33 Å, K at 3.64 Å and 3 O at 4.48 Å beneath it as cut"}, "method": {"name": "r²SCAN on a slab, with HSE06 for the band edges that are marked so", "program": "dft", "known_error": "In our tests on ten faces, ionisation energies were on average 0.4 eV off in HSE06 and 0.8 in r²SCAN, and up to 1.1 and 1.7 too low (MgO), and seven faces' affinities 0.3 and 0.4 eV off on average, and up to 0.9 and 1.2; the surface energy is untested."}, "notes": ["The band edges are the crystal's own, and leave out the face's states in the gap.", "The cut isn't flat, but goes round some atoms.", "The cut breaks 13.6 K–O (2.77 to 2.83 Å) bonds per nm², for the two new faces together.", "The slab is bare and stoichiometric. A learned potential (PET-OMat) chose its cut and starting positions, from which r²SCAN relaxed it, with its middle held. A reconstruction may have been missed.", "The remaining notes are on the crystal's structure and ground state.", "The gap in r²SCAN is typically 20 to 30% too narrow, by our tests."], "structure": {"cell": {"a": 8.926, "b": 5.881, "c": 7.492}, "sites": [["K", "4c", 0.1779, 0.25, 0.1615], ["Br", "4c", 0.0719, 0.25, 0.6845], ["O", "4c", 0.2125, 0.25, 0.5474], ["O", "4c", 0.4149, 0.25, 0.9235], ["O", "8d", 0.0815, 0.0259, 0.8111]], "relaxed_in": "r²SCAN", "starting_structure": "a measured one from the Crystallography Open Database", "slab": {"atoms": 72, "thickness_A": 26.8, "surface_cell": {"a": 5.88, "b": 7.49, "gamma": 90.0}}}, "values": {"surface_energy_J_per_m2": 0.24, "ionisation_energy_eV": 8.95, "electron_affinity_eV": 4.72, "ionisation_energy_hse06_eV": 9.89, "electron_affinity_hse06_eV": 4.26, "gap_at_face_eV": 3.62, "filled_surface_states_above_valence_top_eV": 0.61, "tensile_surface_stress_averaged_over_directions_N_per_m": 0.2, "outer_atoms_move_out_from_slab_middle_A": {"O": 0.04}}, "ground_state": {"method": "r²SCAN", "program": "dft", "energy_above_hull_meV_per_atom": 260, "magnetic_order": "none"}, "notes_on_the_results": {"notes": ["Another cut of this face gives 0.23 J/m²."]}, "run_times": {"this_property": ["The learned potential PET-OMat, first guess at the structure, which DFT may not use (24 atoms): 9 s on 4 vCPUs (Intel Xeon).", "The learned potential PET-OMat, screening and relaxations of candidate slabs, 3 runs (at most 128 atoms): from 2.9 min (1 face) to 7.2 min (12 faces) on 16 vCPUs, summing to 14 min.", "r²SCAN relaxation in a fixed cell, 12 runs (cell with vacuum): from 13 s (48 atoms, 6 k-points, 4 steps) to 4.7 min (120 atoms, 20 k-points, 6 steps) on 16 vCPUs, summing to 14 min.", "r²SCAN single point, 16 runs: from 10 s (48 atoms, 12 k-points, cell with vacuum) to 8.3 min (120 atoms, 48 k-points, cell with vacuum) on 16 vCPUs, summing to 18 min.", "r²SCAN single point, 3 runs: from 14 s (24 atoms, 36 k-points) to 50 s (48 atoms, 6 k-points, cell with vacuum) on 4 vCPUs (Intel Xeon), summing to 83 s.", "r²SCAN single point with band energies, 5 runs (cell with vacuum): from 38 s (72 atoms, 12 k-points, bands at 22 k-points) to 7.6 min (120 atoms, 48 k-points, bands at 14 k-points) on 16 vCPUs, summing to 15 min.", "r²SCAN single point with band energies, 2 runs (24 atoms, bands at 1 k-point): 11 s (16 k-points) and 13 s (24 k-points) on 4 vCPUs (Intel Xeon).", "HSE06 single point with band energies (24 atoms, 16 k-points, bands at 2 k-points): 29 s on 16 vCPUs (AMD EPYC).", "HSE06 single point, 5 runs (cell with vacuum): from 57 s (48 atoms, 6 k-points) to 6.6 min (72 atoms, 6 k-points) on 16 vCPUs (Intel Xeon), summing to 16 min.", "Together these used 20 vCPU-hours.", "These runs were for 5 cuts of its faces together."]}}